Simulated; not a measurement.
{"formula": "NaCmTiO4", "space_group": "P4/nmm", "property": "refractive index and optical absorption", "method": {"name": "r²SCAN by independent particles, moved to HSE06's gap, without excitons, local fields, phonons or spin–orbit coupling", "program": "dft", "known_error": "We have no test on magnets, and in our tests on 54 other crystals with direct gaps over 1.2 eV, it missed the refractive index measured below the gap by 3% on average."}, "notes": ["In a magnet one shift for all transitions is crude, and those within an ion's own shell, which colour many such crystals, are missing. If p, d or f levels of Cm form a band edge, spin–orbit coupling mixes them, which can brighten a weak or forbidden transition, though not one that parity forbids, and can shrink the spread between polarisations. r²SCAN misplaces the f levels of Cm, so the transitions from or to them are unreliable.", "Spin–orbit coupling, which is left out, narrows the band gap by an estimated 0.32 eV, and may move the onsets by as much.", "The onsets share the error of HSE06's gap. We have no test on such magnets, and in our tests on four magnetic dioxides of actinides HSE06 missed the measured gap by 0.3 eV on average.", "The remaining notes are on the crystal's structure and ground state.", "Nearly all the compounds of Cm from which the hull is built are copies of like elements' compounds, so a missing competing phase is likelier than usual.", "The gap in r²SCAN is typically 20 to 30% too narrow, by our tests.", "With spin–orbit coupling a gap in r²SCAN is usually too narrow, so it needn't be nearer the real one than the gap without.", "r²SCAN can choose the wrong magnetic order, or give one to a crystal that really has none."], "caution": "Some of these results are doubtful; see the notes after them.", "values": {"refractive_index_at_long_wavelengths": 2.04, "electronic_permittivity": 4.16, "refractive_index_at_589_nm": 2.09, "refractive_index_at_589_nm_by_polarisation": {"across c": 2.07, "along c": 2.12}, "birefringence_at_long_wavelengths": 0.053, "birefringence_at_589_nm": 0.05, "abbe_number": 32, "onset_of_direct_absorption_at_1_per_μm_eV": 3.93, "onset_above_band_gap_eV": 0.38, "onset_of_direct_absorption_at_10_per_μm_eV": 5.19, "direct_absorption_at_589_nm_per_μm": 0, "efficiency_of_an_ideal_solar_cell_0.5_μm_thick_by_direct_absorption_percent": 0.4}, "structure": {"origin_choice": 2, "cell": {"a": 3.72, "c": 12.943}, "sites": [["Na", "2c", 0.25, 0.25, 0.0829], ["Cm", "2c", 0.25, 0.25, 0.3923], ["Ti", "2c", 0.25, 0.25, 0.7713], ["O", "2c", 0.25, 0.25, 0.5697], ["O", "2c", 0.25, 0.25, 0.9063], ["O", "4f", 0.75, 0.25, 0.2663]], "relaxed_in": "r²SCAN", "starting_structure": "a guess, made by putting other elements into another crystal's structure, with its cell estimated from like compounds, by learned potentials and a fit to DFT's volumes"}, "ground_state": {"method": "r²SCAN", "program": "dft", "energy_above_hull_meV_per_atom": 6, "magnetic_order": "antiferromagnetic"}, "notes_on_the_results": {"notes": ["Every transition is moved up by 1.47 eV, which makes the least direct gap 3.55 eV, as in HSE06. That is also its band gap.", "The transition across r²SCAN's least direct gap is weak: its Kane energy 2|p|²/m is 0.09 eV, as a mean over polarisations (0.13 across c and 0.00 along c). That is summed over the 2 transitions within about 0.03 eV of the lowest. The first transition at that point whose mean Kane energy is 1 eV or more lies 1.42 eV higher.", "Direct absorption that is under 1 per μm, but can still matter in a thick piece, begins at the least direct gap of 3.55 eV.", "Some polarisation reaches 1 per μm at 3.56 eV, and at 4.64 eV all of them do, a spread of 1.08 eV. By axis, it is first reached at 3.91 eV across c and 4.64 eV along c. In between, the strongest absorption falls back to 0.97 per μm, at 3.90 eV.", "Up to 11 eV, the mean ε₂, smoothed by 0.1 eV, has peaks of 5.7 at 8.1 eV and 5.4 at 10.0 eV.", "The order of its spins splits polarisations that the given structure makes alike, so the spread of the onsets is unsure, and the birefringence may owe something to that order."]}, "run_times": {"this_property": ["HSE06 single point with band energies (28 atoms, 18 k-points, bands at 6 k-points, spin-polarised): 5.2 min on 16 vCPUs (Intel Xeon).", "r²SCAN single point with independent-particle optics, 2 runs (28 atoms, 100 k-points, spin-polarised): 40 s (1 k-point for the optics, 107 empty bands) and 7.8 min (148 empty bands, k·p interpolation between the k-points) on 16 vCPUs.", "Together these used 3.6 vCPU-hours."]}}